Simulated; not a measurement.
{"formula": "BiMg2O2(PO4)", "space_group": "Cmcm", "property": "relaxed structure and formation energy", "method": {"name": "r²SCAN", "program": "dft", "known_error": "On oxides and halides in our tests, it missed measured formation enthalpies by 0.07 eV per atom and volumes by 1% on average. Its competing phases and elements may have used any of our builds. Put on one zero, their energies agreed within 0.13 meV per atom in nine of ten, but about one magnetic run in fifty ended in another state."}, "notes": ["A learned potential took the relaxation's first steps, and DFT finished it. No distortion of lower symmetry was looked for, except any that an order of spins or orbitals brings, so the crystal may be unstable against one.", "The values with spin–orbit coupling rest on a further run, with no atom moved. All the others leave it out. In our tests on four compounds of Pb, formation energies lay 0.12 eV per atom below measured enthalpies on average without the coupling, and 0.03 below with it.", "The hull is built from a list of measured and predicted phases of these elements, in the same method. Most of those were relaxed by a learned potential and then loosely by DFT, which in a few left the potential's cell as it was.", "Without spin–orbit coupling, which lowers free atoms of Tl, Pb, Bi and Po, the cohesive energy is too high.", "A label such as O1 counts that element's sites, in the structure's order.", "With spin–orbit coupling a gap in r²SCAN is usually too narrow, so it needn't be nearer the real one than the gap without."], "caution": "Some of these results are doubtful; see the notes after them.", "values": {"formation_energy_eV_per_atom": -2.495, "energy_above_hull_meV_per_atom": 0, "cohesive_energy_eV_per_atom": 5.11, "band_gap_eV": 4.3, "gap_is_direct": true, "least_direct_gap_eV": 4.3, "density_g_per_cm3": 5.19, "volume_Å3_per_atom": 12.31, "magnetic_order": "none", "formation_energy_with_spin_orbit_eV_per_atom": -2.453, "band_gap_with_spin_orbit_eV": 3.84, "least_direct_gap_with_spin_orbit_eV": 3.84, "dimensions_of_bonding": 3, "is_polar": false, "nearest_neighbours_Å": {"P–O": 1.52, "Mg–O": 1.95, "Bi–O": 2.21}, "neighbours": {"Bi": "4 O at 2.21 Å [BiO₄, all to one side, with angles of 74, 75 and 117°]", "Mg": "5 O (1 at 1.95, 2 at 2.04 and 2 at 2.07 Å) [MgO₅ square pyramid]", "P": "4 O (2 at 1.52 and 2 at 1.56 Å)", "O1": "2 Mg at 2.04 Å and 2 Bi at 2.21 Å", "O2": "1 P at 1.56 Å and 2 Mg at 2.07 Å", "O3": "1 P at 1.52 Å and 1 Mg at 1.95 Å"}, "shortest_distances_of_other_pairs_Å": {"Mg–Mg": 3.05, "Bi–Mg": 3.31, "Bi–Bi": 3.51}, "lowest_mixture_of_other_formulas": [{"formula": "BiMgO(PO4)", "space_group": "P2_1/c", "share_of_atoms": 0.8, "formation_energy_eV_per_atom": -2.369, "structure_is_by_analogy": true}, {"formula": "MgO", "space_group": "Fm-3m", "share_of_atoms": 0.2, "formation_energy_eV_per_atom": -2.973, "structure_is_from": "the Materials Project"}], "energy_above_that_mixture_meV_per_atom": -5}, "measured": ["Measured on Mg2BiPO6 (Pnma): volume 12.25 Å³/atom (diffraction)."], "structure": {"cell": {"a": 7.802, "b": 11.939, "c": 5.285}, "sites": [["Bi", "4c", 0, 0.0969, 0.25], ["Mg", "8g", 0.1954, 0.4037, 0.25], ["P", "4c", 0, 0.698, 0.25], ["O", "8e", 0.1712, 0, 0], ["O", "8f", 0, 0.3764, 0.5079], ["O", "8g", 0.1622, 0.7691, 0.25]], "relaxed_in": "r²SCAN", "before_relaxation": {"source": "a calculated one from the Materials Project", "space_group": "Cmcm", "cell": {"a": 7.777, "b": 11.884, "c": 5.271}, "sites": [["Bi", "4c", 0, 0.0983, 0.25], ["Mg", "8g", 0.1956, 0.4037, 0.25], ["P", "4c", 0, 0.6976, 0.25], ["O", "8e", 0.1719, 0, 0], ["O", "8f", 0, 0.3764, 0.5077], ["O", "8g", 0.1621, 0.7689, 0.25]]}}, "notes_on_the_results": {"notes": ["Through its 4 O, Bi shares edges with 2 Bi and 2 Mg, and corners with 4 Mg. Through its 5 O, Mg shares edges with 1 Bi and 1 Mg, and corners with 2 Bi, 2 Mg (Mg–O–Mg 119°) and 3 P. Through its 4 O, P shares corners with 6 Mg.", "The formation energy is relative to rhombohedral Bi, hcp Mg, black P (measured enthalpies usually start from red P or else from white P, which lies higher) and O₂ molecules.", "Another structure of this formula, one from the Materials Project in space group Pnma, lies 1 meV per atom below the crystal, which counts as a tie, and has nearly the same volume.", "The relaxed crystal is itself among the listed phases, one from the Materials Project, and the Materials Project or the COD lists a sample in its space group.", "No moments survive from a start with parallel spins.", "The band gap is direct, at a point near k = (0.5, 0, 0). Here k is in the reciprocal axes of the conventional cell.", "Without spin–orbit coupling, a wide gap in r²SCAN of an oxide of Bi is typically within about 10% of the measured edge of absorption."]}, "run_times": {"relaxation_and_ground_state": ["r²SCAN single point, 3 runs (20 atoms): from 6 s (24 k-points) to 13 s (192 k-points) on 4 vCPUs (AMD EPYC), summing to 29 s.", "r²SCAN relaxation (20 atoms, 48 k-points, 6 steps): 6 s on 16 vCPUs (AMD EPYC).", "r²SCAN single point with band energies (20 atoms, 48 k-points, bands at 70 k-points): 9 s on 16 vCPUs (AMD EPYC).", "r²SCAN single point with band energies (20 atoms, 48 k-points, bands at 9 k-points): 8 s on 4 vCPUs (AMD EPYC).", "r²SCAN+SOC single point with band energies, 2 runs (20 atoms, 24 k-points): 11 s (bands at 13 k-points) and 11 s (with a search for the band edges over many further k-points) on 16 vCPUs (AMD EPYC).", "Together these used 12 vCPU-minutes."]}}